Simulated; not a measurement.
{"material": "amorphous Ge₄₇S₃₂Se₂₁", "nominal_atomic_percent": {"Ge": 47.0, "S": 32.0, "Se": 21.0}, "how_its_cells_were_made": "A learned potential (a NEP) cooled 6 melts of about 100 atoms (starting temperature 1200 K) at 0.7 K/ps, under 0.3 GPa, and another, PET-MAD, annealed them. VASP, in r²SCAN+rVV10 without spin, then relaxed each glass's atoms and volume at 0 K. The melts were cooled under a load, which was chosen to bring six trial glasses near their measured densities. So fast a quench leaves more disorder than a real glass has, and the composition may really crystallise or unmix.", "cell": "Number 5 of 6. One cell's values scatter about the glass's.", "atoms_in_the_cell": {"Ge": 47, "S": 32, "Se": 21}, "structure": {"method": "A learned potential's quench, last relaxed in r²SCAN+rVV10 by our DFT code.", "cubic_cell_side_angstrom": 13.645, "positions_angstrom": {"Ge": [[1.76, 6.55, 6.49], [3.73, 8.61, 1.64], [4.64, 12.61, 11.8], [6.8, 1.24, 7.25], [10.54, 3.19, 12.41], [12.12, 9.37, 6.77], [5.69, 3.43, 6.85], [6.52, 4.52, 4.79], [8.89, 1.53, 1.75], [9.62, 8.17, 1.15], [2.8, 4.7, 5.12], [12.56, 0.55, 3.07], [11.94, 1.73, 9.47], [2.87, 5.13, 10.34], [10.28, 11.05, 10.19], [11.19, 4.94, 0.29], [0.38, 11.75, 13.17], [8.57, 7.35, 6.94], [0.81, 9.47, 10.12], [1.74, 2.01, 5.18], [4.48, 11.64, 2.29], [4.44, 2.84, 2.2], [11.44, 3.13, 5.37], [11.82, 5.98, 10.26], [8.19, 11.29, 1.92], [8.13, 8.8, 8.91], [0.94, 3.18, 0.21], [0.63, 8.64, 5.72], [12.71, 4.49, 3.61], [0.7, 12.15, 6.56], [6.68, 9.25, 11.73], [8.85, 5.38, 5.4], [11.81, 10.94, 2.01], [5.19, 13.31, 4.75], [1.49, 11.89, 9.88], [0.11, 11.87, 3.28], [1.11, 9.39, 3.27], [10.56, 6.82, 4.15], [7.07, 12.33, 9.14], [8.23, 1.0, 9.42], [5.25, 6.88, 6.94], [9.06, 0.05, 12.72], [11.21, 0.48, 0.82], [5.04, 11.35, 7.88], [0.0, 5.19, 7.72], [4.13, 5.78, 13.63], [4.29, 2.46, 12.29]], "S": [[11.03, 1.03, 4.67], [4.02, 1.92, 4.17], [3.31, 7.46, 7.91], [2.24, 3.2, 11.74], [3.77, 11.41, 9.92], [10.15, 8.74, 5.74], [10.77, 4.1, 2.31], [5.35, 7.09, 1.29], [0.42, 5.03, 9.92], [8.76, 10.0, 0.18], [12.07, 1.57, 12.63], [6.02, 8.73, 9.48], [11.65, 6.13, 7.88], [3.47, 3.66, 7.13], [10.33, 0.45, 8.5], [10.0, 11.76, 3.09], [1.38, 12.35, 1.39], [4.75, 6.09, 4.81], [11.7, 11.98, 13.54], [0.28, 2.41, 3.1], [6.67, 8.42, 6.13], [8.5, 2.35, 13.1], [0.96, 13.44, 8.35], [0.4, 9.67, 12.4], [6.86, 11.67, 11.37], [10.51, 3.75, 10.25], [1.78, 10.23, 6.93], [1.71, 7.71, 1.73], [9.09, 8.99, 10.93], [4.17, 10.28, 0.29], [9.48, 3.5, 6.44], [1.82, 13.24, 4.96]], "Se": [[4.56, 0.14, 7.18], [8.87, 10.98, 8.07], [11.99, 9.37, 9.22], [7.33, 13.3, 0.88], [7.47, 0.55, 5.05], [2.8, 4.55, 1.66], [12.04, 11.7, 6.15], [13.43, 5.43, 13.44], [4.13, 1.13, 0.61], [6.59, 3.84, 2.46], [9.59, 6.49, 13.13], [2.79, 6.92, 12.11], [5.05, 1.15, 10.54], [8.46, 7.47, 3.04], [3.55, 9.7, 3.82], [6.54, 10.51, 3.31], [13.09, 2.83, 7.17], [11.89, 8.59, 1.66], [1.21, 13.38, 11.72], [5.7, 4.36, 12.56], [6.43, 5.28, 8.25]]}}, "density": {"method": "The volume that VASP's r²SCAN+rVV10 gave after the learned potential's quench.", "known_error": "It was about 4% under the measured density in 32 chalcogenide glasses and films.", "g_per_cm3": 3.99}, "thermal_conductivity": {"method": "Calculated by the harmonic theory of Allen and Feldman, in r²SCAN+rVV10 without spin, by our plane-wave PAW DFT code. That relaxed the cell's atoms again at its volume, to 0.003 eV/Å, and found its force constants by perturbation theory, at 300 eV and Γ. They were interpolated to 4×4×4 wavevectors, with the long-ranged forces of the Born charges. A mode's diffusivity sums its couplings to the others by the heat flux, and we gave that sum's delta function a Gaussian's standard deviation of 0.52 meV, which is four spacings of the lower half of the modes. The modes have Bose–Einstein statistics, and the structure is frozen at every temperature. Anharmonicity, the long free paths of sound waves, any electrons' heat and a film's interfaces are left out.", "known_error": "It usually reads low, and it failed its check on changes. For about 35 chalcogenide glasses and films at room temperature, it gave a median of about 0.75 of the measured value, and 0.6 to 1.15 for eight in ten. Most bulk selenides read about 0.7, as did Ge₂Sb₂Te₅, the best-measured film, while one laboratory's films and two Te-rich glasses mostly read high. It followed the changes among bulk Ge–Ga–Se glasses, but among like tellurides it did worse than assuming none. Other temperatures are unchecked, and many such glasses soften or crystallise below 600 K.", "at_300_k_w_per_m_k": 0.216, "along_x_y_and_z_at_300_k_w_per_m_k": [0.206, 0.225, 0.217], "by_temperature_w_per_m_k": {"100 K": 0.184, "150 K": 0.201, "200 K": 0.209, "250 K": 0.214, "300 K": 0.216, "400 K": 0.219, "500 K": 0.22, "600 K": 0.221}}, "dielectric_response": {"method": "Perturbation theory in r²SCAN+rVV10 by our DFT code, on one shifted k-point, with the ions' part from the harmonic modes at Γ. One soft mode can dominate that part in a cell.", "known_error": "These weren't checked against measurements, and defect levels in a quenched cell's gap can inflate them. In 99 chalcogenide cells the electronic constant was a median 6% above that of a method in VASP, and the static one 9%. In this cell, the program warned that the k-points may be too few for this response.", "electronic_dielectric_constant": 9.15, "static_dielectric_constant": 15.2, "mean_born_charges_e": {"Ge": 2.09, "S": -2.03, "Se": -1.6}}, "run_times": ["r²SCAN+rVV10 relaxation, perturbation theory with a field and Allen–Feldman sums in our DFT code (100 atoms): 616 s on 16 vCPUs (AMD EPYC)."]}